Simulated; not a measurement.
{"material": "amorphous SiO₂/largely crystalline HfO₂ with an oxide layer of 50% La and 50% Pa", "family": "dipole layers between amorphous silica and largely crystalline hafnia", "design": {"dopant": "La", "codopant": "Pa", "share": 50}, "added_cations_1e14_per_cm2": {"La": 3.63, "Pa": 3.63}, "method": "Learned potentials made this structure. NEP89 quenched the two films, and PET-MAD relaxed them, and then, with every mass set to 25 u, melted the middle of the stack at 5000 K, held it at 3200 K for 4.5 ps, cooled it to 1400 K in 9 ps and then to 100 K, and relaxed it. r²SCAN at 500 eV (PAW, Γ point, dipole correction) then relaxed it for up to 12 steps, towards 0.12 eV/Å. Atoms tagged 0 stayed where the potentials put them, and those tagged 2 moved as one body. The undoped stacks' and crystalline oxides' values were calculated beforehand in the DFT code, with the same PAW files. A threshold shift is the vacuum step of a blank, which is the same stack with a layer of HfO₂, less this stack's.", "check_against_measurements": "This method missed its check: for six elements, differences between mean shifts were 0.32 V off, where 0.25 was allowed and predicting no change gives 0.44. That supports a large change's direction, and not its size. The other quantities are unchecked. No measured shift was compared for Pa.", "limits": "There is no silicon channel, gate metal or fixed charge, and the layer was put at the interface by hand. The potentials have no explicit long-range electrostatics. PET-MAD's energies favour large dipoles more than r²SCAN's do, so it probably exaggerates differences between layers. The slab's free faces can set its gap. The melt's height is fixed by an assumed volume for each oxide, which the added thickness mostly repeats.", "note": "This is one small glass. Its step scatters from glass to glass by 0.6 to 1.2 V, depending on the layer, so only the mean of many is a prediction. A state's shares are as the DFT code divides it among the atoms, and another division would give other shares.", "zero_of_the_shifts": "The blank only adds HfO₂ to HfO₂, which should shift nothing, yet its vacuum step lies 0.26 ± 0.05 V from that of the stack with no layer, for an unknown cause. So the zero of these shifts is unsure by about that much, and those from the blank were mostly more negative than the measured ones.", "threshold_shift_of_all_cells_V": {"mean": -0.387, "standard_error": 0.07, "cells": 128, "mean_from_the_stack_with_no_layer": -0.122}, "r2SCAN": {"vacuum_step_hafnia_less_silica_eV": 0.234, "slab_gap_eV": 1.788, "highest_filled_state_shares": {"O": 0.95, "Si": 0.0, "Hf": 0.05, "La": 0.0, "Pa": 0.0}, "lowest_empty_state_shares": {"O": 0.11, "Si": 0.0, "Hf": 0.01, "La": 0.01, "Pa": 0.88}, "threshold_shift_V": -1.874, "largest_force_left_eV_per_angstrom": 0.118, "dopants": {"La": {"effective_coordination_number": 5.43, "oxygen_bond_angstrom": 2.443, "share_of_its_oxygens_on_Si": 0.29, "share_of_its_oxygens_on_Hf": 0.86}, "Pa": {"effective_coordination_number": 5.19, "oxygen_bond_angstrom": 2.16, "share_of_its_oxygens_on_Si": 0.38, "share_of_its_oxygens_on_Hf": 0.67}}, "Si_O_Si_bridges": 41, "oxygens_on_one_Si": 14, "O_O_bonds": 0}, "HSE06_on_that_structure": {"vacuum_step_hafnia_less_silica_eV": 0.245, "slab_gap_eV": 3.189}, "structure_from_the_learned_potentials": {"cell_angstrom": [10.5, 10.5, 30.0], "elements": "O O Si O Si O Si O O O O Si O Si O O Si O O O O O O Si O O O O Si O O O Si Si Si O O Si O O Si O Si O O Si Si O O Si O Si Si O Si Si O O O O O O O O O O O Si O O Si Si O O Hf Hf O O O Hf Hf O O O O Hf Hf O Hf O Hf Hf O O O O O O O Hf Hf O O O O O O O O O Hf Hf O O O Hf Hf O O Hf O Hf O O O O Hf O Hf Hf O Hf Hf O O O O O Hf O Hf O O O O La La Pa Pa La O O O O O La O O Pa O O O O O O O Pa O", "tags": "000011001110110101010000001100001000010110110011101011110100011001001010111221221112122122212111212211112111122112121222212221112221122212121221111111111111111111111111", "positions_angstrom": [[2.664, 7.051, 7.667], [5.564, 3.476, 8.139], [6.219, 0.589, 7.169], [2.446, 10.055, 9.079], [4.873, 3.298, 12.158], [5.968, 1.05, 10.704], [6.163, 3.412, 6.638], [1.375, 8.033, 5.634], [9.19, 9.561, 12.444], [6.632, 6.642, 10.123], [0.224, 10.048, 10.312], [8.824, 4.387, 7.456], [5.192, 7.285, 12.312], [7.8, 3.346, 15.956], [7.292, 1.156, 8.281], [0.563, 5.24, 10.837], [5.41, 6.345, 6.145], [4.047, 7.154, 9.992], [6.736, 7.254, 5.835], [8.589, 0.893, 10.659], [0.376, 8.959, 7.886], [8.032, 5.595, 8.136], [9.531, 3.603, 8.696], [0.558, 3.048, 8.718], [3.46, 4.846, 8.717], [6.916, 9.828, 6.434], [4.467, 4.638, 13.027], [6.492, 3.066, 12.54], [0.179, 8.973, 6.288], [4.008, 6.889, 5.451], [3.392, 2.081, 8.739], [5.607, 4.732, 5.821], [0.432, 3.778, 11.524], [7.649, 8.38, 6.626], [3.836, 6.4, 8.594], [9.908, 4.815, 6.316], [5.872, 1.86, 6.172], [9.798, 0.178, 11.456], [5.21, 6.528, 7.743], [1.236, 7.726, 10.075], [7.779, 3.708, 11.699], [7.77, 8.082, 8.236], [5.443, 7.537, 10.718], [9.232, 6.972, 10.118], [9.162, 8.438, 5.988], [3.307, 0.58, 8.116], [7.937, 6.809, 9.189], [9.949, 10.284, 15.067], [7.644, 5.263, 12.117], [0.934, 4.253, 6.21], [1.459, 3.587, 12.769], [4.21, 3.451, 9.002], [7.32, 1.525, 9.892], [5.818, 10.054, 13.138], [1.098, 9.167, 9.309], [5.378, 10.306, 11.577], [0.987, 2.714, 5.588], [4.628, 3.564, 10.572], [1.383, 4.032, 7.74], [1.86, 5.415, 5.577], [4.829, 0.07, 7.865], [0.955, 2.844, 10.27], [7.474, 3.13, 10.208], [2.594, 0.757, 6.661], [7.766, 3.491, 6.657], [9.386, 3.434, 12.04], [0.278, 0.039, 5.781], [2.464, 6.873, 6.047], [5.834, 9.084, 10.593], [0.528, 1.597, 7.97], [0.15, 6.806, 10.875], [1.073, 1.298, 6.44], [5.112, 6.993, 20.896], [0.888, 4.686, 15.111], [9.239, 5.105, 20.048], [2.36, 8.64, 24.129], [0.89, 8.644, 22.735], [0.096, 7.124, 12.457], [8.86, 8.652, 22.528], [2.362, 1.639, 24.128], [9.31, 8.667, 20.381], [8.957, 6.073, 18.196], [10.0, 6.85, 20.801], [1.214, 10.392, 24.549], [1.786, 5.755, 17.429], [2.361, 5.137, 24.126], [10.278, 3.39, 23.013], [5.458, 5.521, 17.7], [7.614, 5.142, 24.113], [3.659, 6.889, 24.498], [5.024, 6.891, 23.023], [3.89, 1.636, 20.122], [3.658, 10.39, 24.504], [5.279, 7.257, 15.05], [10.263, 10.41, 20.816], [3.7, 0.567, 18.467], [8.861, 1.641, 22.531], [1.896, 2.551, 16.982], [0.893, 5.139, 22.73], [5.022, 10.391, 23.025], [2.1, 3.946, 18.418], [4.188, 3.172, 18.495], [4.93, 0.018, 20.842], [9.859, 1.245, 18.253], [3.606, 8.645, 22.543], [3.218, 5.325, 19.532], [2.139, 1.335, 14.589], [5.021, 3.129, 20.893], [3.722, 4.693, 15.744], [6.136, 8.642, 22.729], [5.025, 3.39, 23.022], [9.958, 10.1, 17.142], [9.868, 3.35, 20.897], [6.138, 1.639, 22.736], [9.206, 4.055, 16.193], [10.279, 6.891, 23.011], [5.484, 8.745, 20.127], [8.911, 6.894, 24.481], [6.468, 10.389, 24.547], [7.613, 8.642, 24.114], [8.864, 5.143, 22.528], [10.41, 5.594, 16.813], [1.214, 3.391, 24.549], [8.909, 10.394, 24.491], [3.61, 1.638, 22.542], [1.963, 2.342, 19.923], [0.056, 1.746, 20.006], [7.989, 7.277, 14.302], [7.616, 1.64, 24.119], [10.276, 10.394, 23.016], [3.658, 3.386, 24.498], [2.914, 0.803, 16.635], [5.106, 3.587, 16.752], [6.138, 5.142, 22.728], [6.469, 3.394, 24.544], [1.216, 6.888, 24.544], [5.186, 8.259, 18.27], [8.909, 3.392, 24.484], [2.601, 4.895, 14.143], [3.61, 5.137, 22.542], [2.308, 0.908, 12.722], [0.892, 1.642, 22.734], [6.47, 6.893, 24.542], [7.274, 4.907, 19.978], [6.689, 4.404, 15.316], [3.686, 6.97, 16.962], [7.438, 7.624, 17.408], [3.831, 8.602, 13.755], [10.133, 8.473, 14.026], [6.484, 0.448, 15.281], [1.866, 9.425, 13.377], [8.149, 2.12, 14.951], [7.85, 9.702, 16.672], [9.712, 8.676, 18.471], [0.133, 4.217, 18.693], [0.102, 2.459, 14.812], [7.411, 8.608, 19.842], [3.748, 10.134, 11.792], [6.49, 6.038, 13.751], [3.953, 2.084, 12.624], [2.646, 6.865, 14.3], [3.978, 9.634, 15.517], [0.302, 1.125, 12.348], [1.424, 10.018, 16.946], [6.946, 2.792, 17.202], [4.694, 1.798, 15.933], [5.198, 5.035, 19.879], [10.21, 7.401, 15.908]]}, "structure_after_r2SCAN": {"cell_angstrom": [10.5, 10.5, 30.0], "elements": "O O Si O Si O Si O O O O Si O Si O O Si O O O O O O Si O O O O Si O O O Si Si Si O O Si O O Si O Si O O Si Si O O Si O Si Si O Si Si O O O O O O O O O O O Si O O Si Si O O Hf Hf O O O Hf Hf O O O O Hf Hf O Hf O Hf Hf O O O O O O O Hf Hf O O O O O O O O O Hf Hf O O O Hf Hf O O Hf O Hf O O O O Hf O Hf Hf O Hf Hf O O O O O Hf O Hf O O O O La La Pa Pa La O O O O O La O O Pa O O O O O O O Pa O", "tags": "000011001110110101010000001100001000010110110011101011110100011001001010111221221112122122212111212211112111122112121222212221112221122212121221111111111111111111111111", "positions_angstrom": [[2.664, 7.051, 7.667], [5.564, 3.476, 8.139], [6.219, 0.589, 7.169], [2.446, 10.055, 9.079], [4.878, 3.313, 12.137], [5.959, 1.076, 10.679], [6.163, 3.412, 6.638], [1.375, 8.033, 5.634], [9.138, 9.564, 12.396], [6.636, 6.665, 10.116], [0.201, 10.038, 10.291], [8.824, 4.387, 7.456], [5.18, 7.31, 12.283], [7.787, 3.339, 15.815], [7.292, 1.156, 8.281], [0.607, 5.243, 10.831], [5.41, 6.345, 6.145], [4.05, 7.174, 9.976], [6.736, 7.254, 5.835], [8.588, 0.92, 10.63], [0.376, 8.959, 7.886], [8.032, 5.595, 8.136], [9.531, 3.603, 8.696], [0.558, 3.048, 8.718], [3.46, 4.846, 8.717], [6.916, 9.828, 6.434], [4.468, 4.67, 12.978], [6.494, 3.091, 12.519], [0.179, 8.973, 6.288], [4.008, 6.889, 5.451], [3.392, 2.081, 8.739], [5.607, 4.732, 5.821], [0.442, 3.775, 11.505], [7.649, 8.38, 6.626], [3.836, 6.4, 8.594], [9.908, 4.815, 6.316], [5.872, 1.86, 6.172], [9.774, 0.183, 11.427], [5.21, 6.528, 7.743], [1.255, 7.724, 10.056], [7.78, 3.731, 11.679], [7.77, 8.082, 8.236], [5.446, 7.567, 10.694], [9.255, 6.948, 10.091], [9.162, 8.438, 5.988], [3.307, 0.58, 8.116], [7.943, 6.809, 9.186], [9.91, 10.285, 14.992], [7.627, 5.288, 12.083], [0.934, 4.253, 6.21], [1.488, 3.545, 12.724], [4.21, 3.451, 9.002], [7.314, 1.552, 9.88], [5.799, 10.073, 13.098], [1.101, 9.167, 9.305], [5.364, 10.332, 11.544], [0.987, 2.714, 5.588], [4.644, 3.585, 10.556], [1.383, 4.032, 7.74], [1.86, 5.415, 5.577], [4.829, 0.07, 7.865], [0.969, 2.839, 10.258], [7.472, 3.154, 10.187], [2.594, 0.757, 6.661], [7.766, 3.491, 6.657], [9.393, 3.467, 12.007], [0.278, 0.039, 5.781], [2.464, 6.873, 6.047], [5.832, 9.112, 10.556], [0.528, 1.597, 7.97], [0.169, 6.802, 10.857], [1.073, 1.298, 6.44], [5.06, 6.924, 20.785], [0.834, 4.727, 14.99], [9.182, 5.074, 19.952], [2.256, 8.594, 24.008], [0.786, 8.597, 22.615], [0.102, 7.161, 12.421], [8.757, 8.605, 22.407], [2.258, 1.592, 24.008], [9.266, 8.626, 20.298], [8.905, 6.067, 18.102], [9.941, 6.806, 20.692], [1.111, 10.345, 24.429], [1.738, 5.747, 17.255], [2.257, 5.09, 24.006], [10.174, 3.343, 22.892], [5.49, 5.476, 17.617], [7.511, 5.096, 23.992], [3.555, 6.843, 24.378], [4.92, 6.845, 22.902], [3.819, 1.606, 20.035], [3.554, 10.343, 24.383], [5.278, 7.283, 14.952], [10.209, 10.361, 20.71], [3.652, 0.568, 18.357], [8.757, 1.595, 22.41], [1.849, 2.561, 16.857], [0.789, 5.093, 22.609], [4.918, 10.344, 22.905], [2.061, 3.948, 18.31], [4.171, 3.174, 18.402], [4.851, -0.011, 20.735], [9.837, 1.231, 18.16], [3.503, 8.598, 22.422], [3.215, 5.417, 19.251], [2.129, 1.324, 14.509], [4.94, 3.103, 20.784], [3.707, 4.674, 15.662], [6.033, 8.596, 22.609], [4.921, 3.344, 22.902], [9.931, 10.077, 17.082], [9.792, 3.311, 20.762], [6.035, 1.593, 22.616], [9.178, 4.039, 16.129], [10.176, 6.845, 22.891], [5.439, 8.709, 20.101], [8.808, 6.848, 24.36], [6.364, 10.342, 24.427], [7.51, 8.596, 23.994], [8.761, 5.096, 22.407], [10.357, 5.606, 16.731], [1.11, 3.345, 24.429], [8.806, 10.347, 24.37], [3.507, 1.591, 22.422], [1.896, 2.327, 19.799], [-0.0, 1.696, 19.939], [7.99, 7.28, 14.202], [7.512, 1.593, 23.998], [10.172, 10.347, 22.895], [3.555, 3.34, 24.378], [2.878, 0.797, 16.542], [5.091, 3.572, 16.664], [6.035, 5.096, 22.608], [6.366, 3.348, 24.423], [1.113, 6.842, 24.423], [5.132, 8.24, 18.244], [8.805, 3.346, 24.363], [2.572, 4.92, 14.09], [3.507, 5.09, 22.422], [2.286, 0.942, 12.652], [0.789, 1.596, 22.613], [6.366, 6.846, 24.422], [7.226, 4.895, 19.862], [6.691, 4.435, 15.231], [3.672, 6.924, 16.968], [7.392, 7.633, 17.391], [3.791, 8.633, 13.7], [10.031, 8.474, 13.995], [6.488, 0.496, 15.248], [1.868, 9.447, 13.324], [8.151, 2.161, 14.76], [7.83, 9.7, 16.575], [9.658, 8.646, 18.383], [0.12, 4.274, 18.589], [0.094, 2.459, 14.777], [7.362, 8.583, 19.773], [3.734, 10.15, 11.736], [6.448, 6.049, 13.701], [3.964, 2.09, 12.582], [2.649, 6.883, 14.201], [3.949, 9.64, 15.459], [0.269, 1.135, 12.309], [1.389, 10.007, 16.854], [6.923, 2.67, 16.999], [4.639, 1.805, 15.835], [5.159, 4.991, 19.798], [10.15, 7.446, 15.845]]}, "run_times": ["melt and quench of 2 cells with the learned potential PET-MAD, 64 runs (168 atoms): 1,933 to 6,230 s each on 4 vCPUs (AMD EPYC, Intel Xeon).", "r²SCAN relaxation, 128 runs (168 atoms): 371 to 2,107 s each on 16 vCPUs (AMD EPYC, Intel Xeon).", "HSE06 single point, 4 runs (168 atoms): 621 to 896 s each on 16 vCPUs (AMD EPYC, Intel Xeon)."]}